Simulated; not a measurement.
{"series": "desorption of a group V dimer, as the crystal changes (reaction: 2 Bi (top layer) → Bi₂(g) + a dimer vacancy; face: (001)-2×1; cover of the other sites: none; top layers: one whole layer of the element that leaves; at the two atoms of one dimer (bare Bi and bare Bi))", "what_changes": "the crystal", "about": "These values are gathered from the members' own records, and the series may have further members that aren't given here. A pair of members is compared in the methods that have both. The methods disagree on it if two put it in opposite orders, each by more than any stated margin, and it's otherwise too close to tell if one is within that margin. Signs are counted likewise. A percentage is null where the mean size is within the margin. Agreement between methods doesn't show that they're right.", "quantities": [{"quantity": "the reaction energy, in eV", "methods_and_checks": ["Plane-wave PAW DFT on slabs in the DFT code, with no zero-point terms. A learned potential proposed the structures, r²SCAN+rVV10 converged them, and any other method is a single point on those. This sort of step hasn't been checked against measurements. Where 17 of our saddles' energies from the gas were set against experiments, mostly for small molecules on silicon and metals, r²SCAN+rVV10 was off by 0.38 eV on average (70% of their mean size), and too low in 16. On the same structures the error was 0.30 eV (55%) in rev-vdW-DF2, 0.28 eV (51%) in RPBE. RPBE has no dispersion term, so can put a state that dispersion binds, as it does a large adsorbed molecule, far too high. The methods' agreement is therefore also counted without it."], "members": [{"member": "Ge", "note": "Its own record lists a doubt. On a finer k-mesh, r²SCAN+rVV10 gives 4.32 eV.", "r²SCAN+rVV10": 4.36, "HSE06-D3(BJ)": 5.23, "rev-vdW-DF2": 3.47, "RPBE": 2.24}, {"member": "Si", "note": "Its own record lists a doubt.", "r²SCAN+rVV10": 3.8, "HSE06-D3(BJ)": 4.79, "rev-vdW-DF2": 3.14, "RPBE": 1.85}], "agreement": {"margin": 0.03, "all methods but RPBE": {"on_each_member's_sign": {"agree": 2, "disagree": 0}, "on_each_pair's_order": {"agree": 1, "disagree": 0}}, "all methods": {"on_each_member's_sign": {"agree": 2, "disagree": 0}, "on_each_pair's_order": {"agree": 1, "disagree": 0}}, "HSE06-D3(BJ) against r²SCAN+rVV10": {"on_each_member's_sign": {"agree": 2, "disagree": 0}, "on_each_pair's_order": {"agree": 1, "disagree": 0}, "mean_difference": 0.93, "mean_absolute_difference_as_percent_of_the_mean_size": 22.8, "mean_absolute_difference_in_changes_between_members_as_percent_of_their_mean_size": 21.4}, "rev-vdW-DF2 against r²SCAN+rVV10": {"on_each_member's_sign": {"agree": 2, "disagree": 0}, "on_each_pair's_order": {"agree": 1, "disagree": 0}, "mean_difference": -0.775, "mean_absolute_difference_as_percent_of_the_mean_size": 19.0, "mean_absolute_difference_in_changes_between_members_as_percent_of_their_mean_size": 41.1}, "RPBE against r²SCAN+rVV10": {"on_each_member's_sign": {"agree": 2, "disagree": 0}, "on_each_pair's_order": {"agree": 1, "disagree": 0}, "mean_difference": -2.04, "mean_absolute_difference_as_percent_of_the_mean_size": 49.9, "mean_absolute_difference_in_changes_between_members_as_percent_of_their_mean_size": 30.4}}}]}